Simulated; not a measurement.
{"fragment": "Rh(CH2CHCH2)3", "formula": "RhC9H15", "covered_by": "NH*, 6 in the cell, or 3.8 a nm²", "face": "Rh(111)", "about": "Part of a network of reactions for the thermal atomic layer deposition of Rh on itself. The slab was cut from the crystal at rev-vdW-DF2's lattice (a = 3.811 Å), and is 6.6 Å thick, with its lowest 50% of atoms held. In rev-vdW-DF2's tests of this slab with Cl, CO and an adatom, a finer k-mesh than the energies' moved an energy of adsorption by up to 0.01 eV (0.6%), a wider cell (where the site was the same) by 0.04 eV (2.1%), and more held layers by 0.06 eV (3.0%), where the percentages are of those energies' mean size. The clean slab has no moment in rev-vdW-DF2, but r²SCAN+rVV10 has a magnetic state that is 3 meV an atom lower, which isn't used.", "method": "Plane-wave PAW DFT in our DFT code. rev-vdW-DF2 made the structures and vibrations, from starts that learned potentials proposed, and r²SCAN+rVV10, optB88-vdW and RPBE are single points on those structures. optB88-vdW is close kin to rev-vdW-DF2, so their agreement shows little. RPBE has no dispersion, so it binds large fragments too weakly, to the slab and to each other. A star marks what is adsorbed. Energies are electronic, with no zero-point energy unless they say so. PET-MAD ran with D3 dispersion. The slab is Rh100, with its lowest 50 atoms held, in a cell of 1.57 nm² by 27.5 Å, with a dipole correction. Its k-mesh is 2×2 shifted for structures and 3×3 for energies, which are extrapolated from a Gaussian smearing of 0.2 eV. Each energy had a search for lower electronic states. rev-vdW-DF2's also tested for a magnet, and the other methods have spin only where it found one. In a bond or a structure the slab's atoms are marked (s) and the layer's (l), and z is from the slab's highest atom under the layer alone. Atoms count as bonded within 1.22 times the sum of their covalent radii plus 0.1 Å, and hollows of different stacking aren't told apart. Wavenumbers are with the slab held still, so by the reduced mass the stretch of a bond to one of its atoms is too low, by up to about half where that atom is much the lighter. The layer is held still too, so the stretch of a heavy atom's bond to one of its light atoms can be several times too low. The layer's copies are spectators, and whatever the equation names is added to them. Every structure has that same count, which stay whole on the slab but are arranged anew, and its energy is taken against the layer alone, as its own search arranged it, which needn't be the lowest way. What is added can squeeze the spectators into the rest of a small cell, which can cost more than on a wide face at this coverage. Only a metal atom that is added, bare or in a complex, may bond to spectators, and not if one of its ligands is their like. Any other bond to one counts as another species, and so as another step. Whether such a layer would form, or last at a process's temperature, isn't tested here.", "the_layer_alone_in_rev-vdW-DF2": {"copies_by_their_bonds": {"N to 3 Rh": 6}}, "known_errors": ["Against 9 binding energies of H, O and small molecules on Ru, Rh and Ir, derived from measurements, the mean absolute error was 0.33 eV (29% of the mean size) in rev-vdW-DF2, 0.49 (43%) in r²SCAN+rVV10, 0.33 (29%) in optB88-vdW and 0.29 (25%) in RPBE. In rev-vdW-DF2, all of them were too strong. RPBE's error is mostly that of NH₃ and two alkanes, which it binds too weakly or not at all. In rev-vdW-DF2, 7 differences between them of over 0.2 eV (0.61 on average) were 25% off, and 100% had the right sign. So rev-vdW-DF2 missed our pass mark (0.2 eV and 25%, with differences under 50% off and 85% right in sign). Trends between faces are barely tested. No measured case had a halogen, a precursor or a large ligand, or was on Mo or a compound.", "In all 26 whole reactions that were checked against tabulated enthalpies (of metal halides, carbonyls and RuO₄), all four methods put the way from the gaseous precursor to the film too far uphill, by a mean 1.6 to 1.9 eV a molecule (47% to 57% of the mean size). Their spread doesn't show this error, and how it's shared among the steps is unknown.", "That check is of clean faces. Among spectators only two values were checked, water's binding among O on Ru and CO's barrier to burning among O on Rh (with 0.44 of a layer, against the measured 0.5), and the mean absolute error was 0.18 eV (20% of the mean size) in rev-vdW-DF2, 0.33 (37%) in r²SCAN+rVV10, 0.18 (21%) in optB88-vdW and 0.27 (30%) in RPBE. These are too few for a pass.", "A lower arrangement may exist. A fragment that is no step's reactant has seldom had such a start.", "Of 161 random states and tops on covered faces, a search twice as long from another seed found one lower by over 0.1 eV for 29 (18%), by 1.12 eV at most, and only a higher one for 25. It found one for 1 of the 2 that had none.", "In 14 random cases with no spin in the narrower cells, VASP's r²SCAN+rVV10 gave the saddles' heights over their two ends within 0.008 eV of this program's on average (1.0% of their mean size), and 0.04 eV at worst."], "search": "The learned potential PET-MAD relaxed 56 starts, and then 32 changes to the lowest. The starts brought the free molecule down onto the layer or into a hole in it, or took its poses from the clean face, so a lower form may lie behind a barrier. One more had DFT's state on the clean face, held while the spectators settled. Some were set aside, as it broke up (3 starts). Another learned potential relaxed the lowest again. DFT relaxed 9 of the proposed structures. The given state is from one that was taken from the path of a step.", "reaction": "Rh(CH2CHCH2)3(g) → Rh(CH2CHCH2)3*", "its_energy_eV": {"covered": {"rev-vdW-DF2": -2.14, "r²SCAN+rVV10": -2.67, "optB88-vdW": -2.13, "RPBE": 0.63, "range": "3.30 eV, 174% of their mean size (0.54 eV without RPBE)", "signs": "differ, but only by RPBE's"}, "clean": {"rev-vdW-DF2": -2.86, "r²SCAN+rVV10": -3.39, "optB88-vdW": -2.84, "RPBE": -0.22}}, "rise_from_the_clean_face_eV": {"rev-vdW-DF2": 0.72, "r²SCAN+rVV10": 0.72, "optB88-vdW": 0.71, "RPBE": 0.85, "range": "0.14 eV, 19% of their mean size (0.01 eV without RPBE)", "signs": "agree"}, "in_rev-vdW-DF2": {"bonded": "Rh to 3 Rh; C to 1 Rh (×3); C to 2 Rh; H to 1 Rh", "bonded_on_the_clean_face": "Rh to 3 Rh; C to 1 Rh (×3); C to 2 Rh; H to 1 Rh", "bonds_to_the_slab_Å": {"Rh1–Rh(s)": [2.6, 2.64, 2.67], "C7–Rh(s)": [2.12], "C10–Rh(s)": [2.13], "C18–Rh(s)": [2.1], "C23–Rh(s)": [2.12, 2.46], "H24–Rh(s)": [1.84]}, "own_bonds_Å": {"Rh1–C2": 2.18, "Rh1–C5": 2.28, "C2–C5": 1.41, "C5–C7": 1.47, "Rh1–C13": 2.2, "C10–C13": 1.47, "Rh1–C15": 2.14, "C13–C15": 1.42, "Rh1–C21": 2.16, "C18–C21": 1.49, "C21–C23": 1.48, "C23–H24": 1.18}, "bader_charge_e": -0.36, "bader_charges_e": {"Rh1": 0.36, "C2": -0.09, "C5": -0.06, "C7": -0.1, "C10": -0.11, "C13": -0.06, "C15": -0.1, "C18": -0.11, "C21": -0.04, "C23": -0.16}, "work_function_eV": {"the_layer_alone": 4.21, "with_it": 3.8}, "wavenumbers_cm-1": "67 84 90 123 151 168 173 195 202 216 241 254 296 332 367 382 404 413 421 428 452 501 516 544 595 624 627 704 743 761 829 868 875 879 908 912 929 938 970 975 984 985 1010 1014 1073 1110 1156 1159 1169 1204 1208 1261 1344 1351 1365 1379 1384 1398 1452 1467 2090 2846 2881 2903 2916 2970 2974 2983 2985 2999 3005 3007 3027 3083 3085", "to_the_nearest_spectators_Å": ["H6–H(l) 2.33", "H12–N(l) 3.06", "H19–N(l) 3.19"], "structure_Å": "Rh1 0.00 0.00 2.05; C2 -1.10 0.70 3.80; H3 -1.85 -0.02 4.14; H4 -0.38 0.99 4.57; C5 -1.44 1.61 2.78; H6 -0.84 2.52 2.68; C7 -2.77 1.66 2.14; H8 -3.23 2.65 2.30; H9 -3.44 0.87 2.50; C10 2.91 1.30 2.13; H11 3.31 2.29 2.41; H12 3.72 0.55 2.17; C13 1.77 0.91 2.98; H14 1.34 1.73 3.57; C15 1.57 -0.42 3.44; H16 2.23 -1.20 3.04; H17 1.16 -0.61 4.43; C18 -0.01 -3.12 2.07; H19 1.01 -3.18 2.46; H20 -0.54 -4.07 2.32; C21 -0.78 -1.95 2.57; H22 -0.84 -1.90 3.67; C23 -2.06 -1.73 1.86; H24 -2.58 -2.78 1.74; H25 -2.81 -1.13 2.40; Rh(s) -1.50 -0.80 0.03; Rh(s) 1.25 -0.79 -0.09; Rh(s) -0.12 1.53 -0.13; Rh(s) -2.81 1.57 0.03; Rh(s) 2.59 1.56 0.04; Rh(s) -0.06 -3.14 -0.04; Rh(s) -2.81 -3.06 -0.07; H(l) -0.11 4.67 2.19; N(l) 6.61 0.87 1.22; N(l) 3.86 -3.90 1.23"}, "doubts": ["Some of these results are doubtful; see the notes after them."], "notes_on_the_results": {"doubts": ["On PET-MAD 8 of 64 starts of Rh(CH2CHCH2)3* on the clean face broke up, so it may split as it lands. Its state is only the lowest that stayed whole."]}, "run_times": ["a search for a fragment's layers with the learned potential PET-MAD (162 atoms): 2,649 s on 16 vCPUs (AMD EPYC).", "anneals by molecular dynamics, and relaxations with a learned potential, and not DFT (112 atoms): 134 s on one shared H100.", "relaxations with a learned potential, and not DFT, 2 runs (112 to 137 atoms): 1 to 3 s each on one shared H100.", "rev-vdW-DF2 relaxation of a slab in our DFT code, 13 runs (112 to 137 atoms): 78 to 3,400 s each on 16 vCPUs (AMD EPYC, AMD EPYC 9755, Intel Xeon, Intel Xeon 6975P-C).", "rev-vdW-DF2 single point on a slab in our DFT code, with a search for lower electronic states, 4 runs (112 to 137 atoms): 47 to 2,464 s each on 16 vCPUs (AMD EPYC, AMD EPYC 9755).", "a search for a fragment's poses with the learned potential PET-MAD (125 atoms): 641 s on 16 vCPUs (AMD EPYC).", "a search for a fragment's poses among spectators with the learned potential PET-MAD (137 atoms): 410 s on 16 vCPUs (AMD EPYC).", "a search for spectators' places around a held fragment with the learned potential PET-MAD (137 atoms): 82 s on 16 vCPUs (AMD EPYC).", "r²SCAN+rVV10 single point on a slab in our DFT code, with a search for lower electronic states, 2 runs (112 to 137 atoms): 288 to 949 s each on 16 vCPUs (AMD EPYC, AMD EPYC 9755).", "optB88-vdW single point on a slab in our DFT code, with a search for lower electronic states, 2 runs (112 to 137 atoms): 104 to 391 s each on 16 vCPUs (AMD EPYC, AMD EPYC 9755).", "RPBE single point on a slab in our DFT code, with a search for lower electronic states, 2 runs (112 to 137 atoms): 91 to 291 s each on 16 vCPUs (AMD EPYC, AMD EPYC 9755).", "rev-vdW-DF2 force constants of an adsorbate by finite differences in our DFT code, 5 runs (137 atoms): 2,797 to 3,417 s each on 16 vCPUs (AMD EPYC 9755)."]}